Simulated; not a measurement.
{"formula": "Sr2LaCu3O6", "space_group": "P4/mmm", "property": "orbital make-up of the electronic states", "method": {"name": "r²SCAN+U (U = 3 eV on Cu), with Löwdin's projections of the states", "program": "our DFT code", "known_error": "In our tests on eleven compounds of Cr to Ni, VASP's U, which acts on other orbitals than our DFT code's, gave the d states 1 to 9 points more of the valence edge, in one made the lowest empty state another band's, and moved the d states' centre up by up to 0.4 eV and the anion's p down by up to 0.6 in the five where those were compared, while another choice of orbitals often changes a share by 10 to 60% of itself."}, "notes": ["Our DFT code projects the states on free atoms' orbitals, made orthogonal by Löwdin's method, and our own script averages over energy, so counts and shares are approximate.", "A shell's centre is the mean energy of the middle 80% of its filled states, over all its element's atoms, and its marks are the means around their 10% and 90% points. Its count includes its share of the bonds, so a formally empty shell has one too.", "What a shell has below the lowest energy that is counted, as in the 2s bands of N, O and F, is left out, so its count can be short.", "Energies are from the valence-band top, and states are counted down to −12 eV. A shell may have gaps between its marks, so its centre is a mean and needn't be a level. Weight in a distant band can pull a mark far out, and the centre too.", "The U lowers the filled states of the shell that it acts on and raises the empty ones, so these figures depend on its size.", "The shares of the highest filled and the lowest empty state are means over any states that are degenerate with them. Those within 0.3 eV can differ, since a flatter band nearby can outweigh that state.", "The rest of the states lies in shells that aren't named, such as most elements' outer s, or in no orbital, as between the atoms. Most metals' empty p shells aren't projected on, so their neighbours' counts and shares take in part of that weight.", "The empty d shell of Sr is projected on for the shares, and not for the counts.", "The d shells of Sr and La are wide enough to take in part of the neighbours' states, so their weight in the filled states can be too high.", "The f shell of La is empty in the free atom, so its count is mixed in from other states, and its weight in the filled states depends much on the projection.", "The remaining notes are on the crystal's structure and ground state.", "In our tests on ten oxides and oxychlorides of divalent Cu, the gap in r²SCAN with a U missed measured ones by 0.4 eV on average, and was from 1.0 too narrow to 0.4 too wide.", "r²SCAN+U can choose the wrong magnetic order, or give one to a crystal that really has none."], "caution": "The crystal's structure or ground state is in some doubt; see the notes after the results.", "structure": {"cell": {"a": 3.847, "c": 11.712}, "sites": [["Sr", "2g", 0, 0, 0.3044], ["La", "1a", 0, 0, 0], ["Cu", "1d", 0.5, 0.5, 0.5], ["Cu", "2h", 0.5, 0.5, 0.1567], ["O", "2h", 0.5, 0.5, 0.3458], ["O", "4i", 0, 0.5, 0.1377]], "relaxed_in": "r²SCAN+U (U = 3 eV on Cu)", "starting_structure": "a calculated one from the Alexandria database"}, "values": {"filled_shells": {"La 5d": {"electrons_per_atom": 1.2, "centre_eV": -3.31, "lower_mark_eV": -5.6, "upper_mark_eV": -1.6}, "La 4f": {"electrons_per_atom": 0.3, "centre_eV": -2.07, "lower_mark_eV": -4.8, "upper_mark_eV": -0.9}, "Cu 3d": {"electrons_per_atom": 9.3, "centre_eV": -3.26, "lower_mark_eV": -5.3, "upper_mark_eV": -1.0}, "O 2p": {"electrons_per_atom": 5.1, "centre_eV": -2.56, "lower_mark_eV": -5.2, "upper_mark_eV": -0.6}}, "shares_within_0.3_eV_of_the_valence_band_top_percent": {"O 2p": 56, "Cu 3d": 37, "Sr 4d": 3, "the rest": 3}, "shares_within_0.3_eV_of_the_conduction_band_bottom_percent": {"Cu 3d": 66, "O 2p": 18, "La 4f": 1, "La 5d": 1, "the rest": 14}, "shares_of_the_highest_filled_state_percent": {"O 2p": 65, "Cu 3d": 33, "the rest": 2}, "shares_of_the_lowest_empty_state_percent": {"Cu 3d": 69, "O 2p": 13, "La 4f": 1, "La 5d": 1, "the rest": 16}}, "ground_state": {"method": "r²SCAN+U", "program": "our DFT code", "energy_above_hull_meV_per_atom": 36, "magnetic_order": "antiferromagnetic"}, "notes_on_the_results": {"notes": ["The remaining notes are on the crystal's structure and ground state.", "The electrons with a U may settle in several states, and this is the lowest that a search found in this cell."]}, "run_times": {"this_property": ["Our DFT code, r²SCAN+U single point with density of states, 2 runs (24 atoms, 75 k-points, 500-point k-mesh for the density of states, spin-polarised): 44 s each on 16 vCPUs (AMD EPYC).", "Of these, the runs added for the analysis of the shells (methods run: r²SCAN+U) used 12 vCPU-minutes.", "Of these, the runs added for the analysis of the band edges (methods run: r²SCAN+U) used 12 vCPU-minutes.", "A calculation may also rest on runs that weren't added for it."]}}